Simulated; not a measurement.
{"formula": "La2Ti2SiO9", "space_group": "C2/m", "property": "point defect", "of": {"defect": "Zr on La's site", "site": ["La", "4i", 0.1057, 0, 0.6947]}, "method": {"name": "r²SCAN supercell at one k-point, searched from several starting structures in PBEsol, relaxed in VASP, given its energies by single points in our DFT code, corrected for its size, and set against HSE06's band edges", "program": "VASP 6.6.1 for the supercells' structures, with our DFT code for their energies, our DFT code for the band edges and the permittivity, and pydefect 0.10.1 for the correction", "known_error": "Twenty donors' levels were 0.15 eV from measured ones on average, but the seven deeper than 0.1 eV were 0.4 off and the worst 1.4; formation energies were 0.5 eV off for Schottky and Frenkel pairs, nearly all in halides, and a like calculation of neutral oxygen vacancies was 0.8 eV off. All those tests but the oxygen vacancies' had VASP's energies for the supercells, and not our DFT code's. The cells weren't relaxed again in our DFT code, which would usually change the energies only slightly."}, "notes": ["Charges from +1 to −1 were calculated, in a supercell of 84 atoms whose images lie 9.6 Å apart. There, at one mean-value k-point, away from Γ, VASP relaxed eleven defect structures with PBEsol, and then, with r²SCAN, the best at each charge that the defect held. A relaxation stops, often at its first step in the second functional, once it is predicted to gain under 4 meV more in the first or 8 meV in the second, and that gain is counted. One that runs out of steps may have up to 50 meV left. The size correction (after Kumagai and Oba) uses a static permittivity of 26 to 40 by axis. Of two sites it is on the one that is lowest at a charge of +1, by 0.19 eV in PBEsol. Its other charges were started only there, and on another site its levels may differ.", "Only the nearest neighbours are listed, so longer bonds may be left out. In such a compound of Ti, HSE06's gap may be too wide as well as too narrow, and the levels' depths err with it. The edges' error also passes into the formation energies of charged states, and of those with a shallow or localised carrier.", "The remaining notes are on the crystal's structure and ground state.", "In a wide-gap oxide of Ti, V, Nb, Ta, Mo or W, the gap in r²SCAN is typically 0 to 15% below the measured edge of absorption, by our tests."], "caution": "Some of these results are doubtful; see the notes after them.", "structure": {"cell": {"a": 17.025, "b": 5.744, "c": 7.66, "beta": 111.09}, "sites": [["La", "4i", 0.1057, 0, 0.6947], ["La", "4i", 0.2114, 0, 0.3042], ["Ti", "4g", 0, 0.2412, 0], ["Ti", "4i", 0.4187, 0, 0.5523], ["Si", "4i", 0.3382, 0, 0.0208], ["O", "4h", 0, 0.2783, 0.5], ["O", "4i", 0.0242, 0, 0.1779], ["O", "4i", 0.2451, 0, 0.8695], ["O", "4i", 0.3463, 0, 0.2368], ["O", "4i", 0.4726, 0, 0.814], ["O", "8j", 0.1169, 0.2576, 0.0126], ["O", "8j", 0.1605, 0.2604, 0.4819]], "relaxed_in": "r²SCAN", "starting_structure": "a measured one from the Crystallography Open Database"}, "values": {"host_band_gap_eV": 4.25, "stable_charges": [1], "further_charges_may_be_stable": true, "transition_levels": [], "formation_energy_with_fermi_level_at_valence_band_top_eV": {"+1": -2.8}, "formation_energy_with_fermi_level_in_mid_gap_eV": -0.68, "growth_for_these_energies": {"favours_the_defect": "most", "chemical_potentials_from_elements_at_0_K_eV": {"Zr": -2.73, "La": -3.52}, "in_equilibrium_with": ["solid La₂Si₂O₇ from the Materials Project", "solid La₂Ti₂O₇ from the Materials Project", "solid ZrSiO₄ from the Materials Project", "solid La₄Ti₉Si₄O₃₀ from the Materials Project"]}}, "ground_state": {"method": "r²SCAN", "program": "our DFT code", "energy_above_hull_meV_per_atom": 0, "magnetic_order": "none"}, "notes_on_the_results": {"notes": ["Aligned by the mean electrostatic potential, HSE06's valence-band top lies 0.67 eV below r²SCAN's, and its conduction-band bottom 0.51 eV above r²SCAN's, whose gap is 3.07 eV with the supercell's settings. Unless it is said below, a deep level stays put while those edges move, so its depth changes by that edge's shift.", "The formation energies and levels are from single points in our DFT code with r²SCAN, at the same k-point, on the structures that VASP relaxed: the perfect cell's and the defect's at a charge of +1, and also as the trapped electron distorts it. The elements' energies are our DFT code's too, as the chemical potentials are. The structures, the spins, the orbitals that decide which states count and the relaxation that follows a capture are VASP's. So are r²SCAN's own gap and band edges above, and the energy by which the perfect crystal traps a carrier, which therefore compares only roughly with the energies here.", "It isn't known whether the defect can turn negative.", "At a charge of +1, it has 5 O at 2.06 to 2.18 Å, where La had 6 O at 2.27 to 2.72 Å (of which 1 O is now 3.31 Å away), and lies 0.7 Å off the site. At a charge of 0 the defect has the localised electron. 46% of its orbital is on one Ti, with 32% on another Ti nearby. The first Ti's 6 bonds to O, of 1.88 to 2.01 Å, lengthen by between 0.01 and 0.08 Å.", "The following capture's numbers are only for information, and aren't settled, since the energy of one of its two charges isn't. At a charge of 0 the defect can capture a hole from the valence-band top, which frees 3.61 eV. The atoms then move, by 1.5 amu^½ Å in mass-weighted distance, and give 0.81 eV to phonons, so the emission peaks at 2.80 eV. Of that relaxation, 0.29 eV is the correction for the cell's size, mostly for the ions' polarisation beyond it. The motion and its forces are only those within the cell. By the forces that set off that motion, the phonons' mean energy is 77 meV, and so the Huang–Rhys factor is 11. That makes the band 0.59 eV wide at half its height in the cold, and 0.62 eV at 300 K. The two states' parabolas cross 2.4 eV up, which is the classical barrier to capture without light. Any error in HSE06's gap passes into these energies.", "Where Zr has a partly filled d or f shell, its levels are less sure, since r²SCAN misplaces such a shell. At a charge of −1 the extra electrons spread widely from each of the search's usual starting structures that settled in PBEsol, whose conduction band lies too low. So four distorted starting structures were relaxed again at a k-point where that band lies 0.10 eV higher. None gave a settled structure with those electrons localised in the gap. A DX centre isn't ruled out.", "An electron traps itself beside it by 0.66 eV, and in the perfect crystal by 0.62 eV, both by VASP, so the defect hardly binds it, and the energy and levels at a charge of 0 aren't counted.", "These numbers aren't settled, and are only for information. With the Fermi level at the valence-band top, the formation energy came out at 0.81 eV at a charge of 0. A localised carrier's energy is from an orbital of the distorted cell without it, and moves with its band edge from r²SCAN to HSE06. Counted from the valence-band top, the runs put the level (+1/0) at 3.61 eV.", "O₂ is taken as no richer than at 1000 K and 1 bar, and all else is at 0 K. With the Fermi level less than 2.80 eV above the valence-band top its energy is below zero, so it would form until it had pushed the Fermi level back."]}, "run_times": {"this_property": ["Our DFT code, r²SCAN single point (28 atoms, 36 k-points): 7 s on 16 vCPUs (AMD EPYC).", "Our DFT code, HSE06 single point with band energies (28 atoms, 16 k-points, bands at 2 k-points): 2.2 min on 16 vCPUs (AMD EPYC).", "Our DFT code, r²SCAN single point with band energies (28 atoms, 60 k-points, bands at 4 k-points): 20 s on 4 vCPUs (AMD EPYC 9R45).", "Our DFT code, r²SCAN DFPT Γ-point phonons, permittivity and Born charges with their ground state (28 atoms, 36 k-points, further k-points of its own for the field's response): 93 s on 16 vCPUs (AMD EPYC).", "pydefect, finite-size charge corrections, 19 runs: 2 to 5 s each on 4 vCPUs, summing to 51 s.", "Our DFT code, r²SCAN single point, 3 runs (84 atoms, 1 k-point): from 77 s (charged cell) to 98 s on 4 vCPUs (Intel Xeon), summing to 4.2 min.", "Our DFT code, r²SCAN single point with band energies (28 atoms, 60 k-points, bands at 13 k-points): 69 s on 4 vCPUs (Intel Xeon).", "Its runs, timed or not, include those on the perfect crystal, and any on an element, but not those behind its hull of competing phases."]}}